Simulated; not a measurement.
{"series": "A radical breaks one of a surface atom's bonds (the etchant: H; the atom's end groups: H₃; the atom's bonds to the solid: 1; the atom that the radical attacks: the reacting one; the earlier steps: 2 × H₂; the kind of bond: one to the solid)", "what_changes": "the surface and its site", "about": "These values are gathered from the members' own records, and the series may have further members that aren't given here. A pair of members is compared in the methods that have both. The methods disagree on it if two put it in opposite orders, each by more than any stated margin, and it's otherwise too close to tell if one is within that margin. Signs are counted likewise. A percentage is null where the mean size is within the margin. Agreement between methods doesn't show that they're right.", "quantities": [{"quantity": "the largest rise on the whole way from the reactants to the products, any desorption included, in eV", "methods_and_checks": [{"for": ["Ge(110), with one H on each top Ge atom; site 1; (*Ge)GeH₃; bond to *Ge (a back bond)", "Si(111), with one H on each top Si atom; site 1; (*Si)SiH₃; bond to *Si (a back bond)", "Si₀.₅Ge₀.₅(100)-(2×1), with one H on each dimer atom; site 1; (*Ge)GeH₃; bond to *Ge (a back bond)", "Si₀.₅Ge₀.₅(100)-(2×1), with one H on each dimer atom; site 2; (*Si)SiH₃; bond to *Si (a back bond)", "Si₀.₅Ge₀.₅(100)-(2×1), with one H on each dimer atom; site 4; (*Ge)SiH₃; bond to *Ge (a back bond)"], "about": "Plane-wave PAW DFT on slabs in the DFT code, with no zero-point terms. A learned potential proposed the structures, r²SCAN+rVV10 converged them, and any other method is a single point on those. For five abstractions of H from silanes and germane by H or Br atoms in the gas, whose measured activation energies are 0.03 to 0.22 eV, r²SCAN+rVV10 and HSE06-D3(BJ) gave no barrier, and CCSD(T) on r²SCAN+rVV10's paths was 67% too low, so all missed our mark. The highest step of one atom's removal didn't predict the measured activation energies of eight whole etches of Si and SiO₂, and missed our mark. Three of those, all by halogens or their atoms, had a stage for which no path to a stable product was found, and the other five were off by 0.8 eV on average (about 80%). RPBE has no dispersion term, so can put a state that dispersion binds, as it does a large adsorbed molecule, far too high. The methods' agreement is therefore also counted without it."}, {"for": ["Si(100)-(2×1), with one H on each dimer atom; site 1; (*Si)SiH₃; bond to *Si (a back bond)", "Si₀.₅Ge₀.₅(100)-(2×1), with one H on each dimer atom; site 3; (*Si)GeH₃; bond to *Si (a back bond)", "diamond(100)-(2×1), with one H on each dimer atom; site 1; (*C)CH₃; bond to *C (a back bond)"], "about": "Plane-wave PAW DFT on slabs in the DFT code, with no zero-point terms. A learned potential proposed the structures, r²SCAN+rVV10 converged them, and any other method is a single point on those. For five abstractions of H from silanes and germane by H or Br atoms in the gas, whose measured activation energies are 0.03 to 0.22 eV, r²SCAN+rVV10 and HSE06-D3(BJ) gave no barrier, and CCSD(T) on r²SCAN+rVV10's paths was 67% too low, so all missed our mark. The highest step of one atom's removal didn't predict the measured activation energies of eight whole etches of Si and SiO₂, and missed our mark. Three of those, all by halogens or their atoms, had a stage for which no path to a stable product was found, and the other five were off by 0.8 eV on average (about 80%). RPBE has no dispersion term, so can put a state that dispersion binds, as it does a large adsorbed molecule, far too high. The methods' agreement is therefore also counted without it. A value “on a cluster” is a hybrid's on the slab, corrected to the named method on a cluster that is cut from it, and so isn't independent of that hybrid's."}], "members": [{"member": "Ge(110), with one H on each top Ge atom; site 1; (*Ge)GeH₃; bond to *Ge (a back bond)", "note": "No saddle was found. Its own record lists a doubt. Earlier steps left its group in a pit, and the value includes the relief of any strain there.", "HSE06-D3(BJ)": 0.37, "rev-vdW-DF2": 0.23, "RPBE": 0.0}, {"member": "Si(100)-(2×1), with one H on each dimer atom; site 1; (*Si)SiH₃; bond to *Si (a back bond)", "note": "No saddle was found. Its own record lists a doubt. Earlier steps left its group in a pit, and the value includes the relief of any strain there.", "HSE06-D3(BJ)": 0.36, "rev-vdW-DF2": 0.26, "RPBE": 0.0}, {"member": "Si(111), with one H on each top Si atom; site 1; (*Si)SiH₃; bond to *Si (a back bond)", "note": "No saddle was found. Its own record lists a doubt. Earlier steps left its group in a pit, and the value includes the relief of any strain there.", "r²SCAN+rVV10": 0.21, "HSE06-D3(BJ)": 0.32, "RPBE": 0.0}, {"member": "Si₀.₅Ge₀.₅(100)-(2×1), with one H on each dimer atom; site 1; (*Ge)GeH₃; bond to *Ge (a back bond)", "note": "No saddle was found. Its own record lists a doubt. Earlier steps left its group in a pit, and the value includes the relief of any strain there.", "HSE06-D3(BJ)": 0.36, "RPBE": 0.0}, {"member": "Si₀.₅Ge₀.₅(100)-(2×1), with one H on each dimer atom; site 2; (*Si)SiH₃; bond to *Si (a back bond)", "note": "No saddle was found. Its own record lists a doubt. Earlier steps left its group in a pit, and the value includes the relief of any strain there.", "HSE06-D3(BJ)": 0.36, "RPBE": 0.0}, {"member": "Si₀.₅Ge₀.₅(100)-(2×1), with one H on each dimer atom; site 3; (*Si)GeH₃; bond to *Si (a back bond)", "note": "No saddle was found. Its own record lists a doubt. Earlier steps left its group in a pit, and the value includes the relief of any strain there.", "HSE06-D3(BJ)": 0.37, "RPBE": 0.0}, {"member": "Si₀.₅Ge₀.₅(100)-(2×1), with one H on each dimer atom; site 4; (*Ge)SiH₃; bond to *Ge (a back bond)", "note": "No saddle was found. Its own record lists a doubt. Earlier steps left its group in a pit, and the value includes the relief of any strain there.", "HSE06-D3(BJ)": 0.36, "RPBE": 0.0}, {"member": "diamond(100)-(2×1), with one H on each dimer atom; site 1; (*C)CH₃; bond to *C (a back bond)", "note": "Its own record lists a doubt. Earlier steps left its group in a pit, and the value includes the relief of any strain there.", "r²SCAN+rVV10": 0.43, "CCSD(T) on a cluster": 0.62, "HSE06-D3(BJ)": 0.61, "rev-vdW-DF2": 0.37, "RPBE": 0.4, "ωB97M-V": 0.73}]}, {"quantity": "the reaction energy, in eV", "methods_and_checks": [{"for": ["Ge(110), with one H on each top Ge atom; site 1; (*Ge)GeH₃; bond to *Ge (a back bond)", "Si(111), with one H on each top Si atom; site 1; (*Si)SiH₃; bond to *Si (a back bond)", "Si₀.₅Ge₀.₅(100)-(2×1), with one H on each dimer atom; site 1; (*Ge)GeH₃; bond to *Ge (a back bond)", "Si₀.₅Ge₀.₅(100)-(2×1), with one H on each dimer atom; site 2; (*Si)SiH₃; bond to *Si (a back bond)", "Si₀.₅Ge₀.₅(100)-(2×1), with one H on each dimer atom; site 4; (*Ge)SiH₃; bond to *Ge (a back bond)"], "about": "Plane-wave PAW DFT on slabs in the DFT code, with no zero-point terms. A learned potential proposed the structures, r²SCAN+rVV10 converged them, and any other method is a single point on those. For five abstractions of H from silanes and germane by H or Br atoms in the gas, whose measured activation energies are 0.03 to 0.22 eV, r²SCAN+rVV10 and HSE06-D3(BJ) gave no barrier, and CCSD(T) on r²SCAN+rVV10's paths was 67% too low, so all missed our mark. The highest step of one atom's removal didn't predict the measured activation energies of eight whole etches of Si and SiO₂, and missed our mark. Three of those, all by halogens or their atoms, had a stage for which no path to a stable product was found, and the other five were off by 0.8 eV on average (about 80%). RPBE has no dispersion term, so can put a state that dispersion binds, as it does a large adsorbed molecule, far too high. The methods' agreement is therefore also counted without it."}, {"for": ["Si(100)-(2×1), with one H on each dimer atom; site 1; (*Si)SiH₃; bond to *Si (a back bond)", "Si₀.₅Ge₀.₅(100)-(2×1), with one H on each dimer atom; site 3; (*Si)GeH₃; bond to *Si (a back bond)", "diamond(100)-(2×1), with one H on each dimer atom; site 1; (*C)CH₃; bond to *C (a back bond)"], "about": "Plane-wave PAW DFT on slabs in the DFT code, with no zero-point terms. A learned potential proposed the structures, r²SCAN+rVV10 converged them, and any other method is a single point on those. For five abstractions of H from silanes and germane by H or Br atoms in the gas, whose measured activation energies are 0.03 to 0.22 eV, r²SCAN+rVV10 and HSE06-D3(BJ) gave no barrier, and CCSD(T) on r²SCAN+rVV10's paths was 67% too low, so all missed our mark. The highest step of one atom's removal didn't predict the measured activation energies of eight whole etches of Si and SiO₂, and missed our mark. Three of those, all by halogens or their atoms, had a stage for which no path to a stable product was found, and the other five were off by 0.8 eV on average (about 80%). RPBE has no dispersion term, so can put a state that dispersion binds, as it does a large adsorbed molecule, far too high. The methods' agreement is therefore also counted without it. A value “on a cluster” is a hybrid's on the slab, corrected to the named method on a cluster that is cut from it, and so isn't independent of that hybrid's."}], "members": [{"member": "Ge(110), with one H on each top Ge atom; site 1; (*Ge)GeH₃; bond to *Ge (a back bond)", "note": "Its own record lists a doubt. Earlier steps left its group in a pit, and the value includes the relief of any strain there.", "r²SCAN+rVV10": -1.87, "HSE06-D3(BJ)": -1.62, "rev-vdW-DF2": -2.12, "RPBE": -2.72}, {"member": "Si(100)-(2×1), with one H on each dimer atom; site 1; (*Si)SiH₃; bond to *Si (a back bond)", "note": "Its own record lists a doubt. Earlier steps left its group in a pit, and the value includes the relief of any strain there.", "r²SCAN+rVV10": -1.41, "HSE06-D3(BJ)": -1.16, "rev-vdW-DF2": -1.49, "RPBE": -1.94}, {"member": "Si(111), with one H on each top Si atom; site 1; (*Si)SiH₃; bond to *Si (a back bond)", "note": "Its own record lists a doubt. Earlier steps left its group in a pit, and the value includes the relief of any strain there.", "r²SCAN+rVV10": -1.75, "HSE06-D3(BJ)": -1.52, "rev-vdW-DF2": -1.81, "RPBE": -2.26}, {"member": "Si₀.₅Ge₀.₅(100)-(2×1), with one H on each dimer atom; site 1; (*Ge)GeH₃; bond to *Ge (a back bond)", "note": "Its own record lists a doubt. Earlier steps left its group in a pit, and the value includes the relief of any strain there.", "r²SCAN+rVV10": -1.42, "HSE06-D3(BJ)": -1.18, "RPBE": -2.01}, {"member": "Si₀.₅Ge₀.₅(100)-(2×1), with one H on each dimer atom; site 2; (*Si)SiH₃; bond to *Si (a back bond)", "note": "Its own record lists a doubt. Earlier steps left its group in a pit, and the value includes the relief of any strain there.", "r²SCAN+rVV10": -1.41, "HSE06-D3(BJ)": -1.17, "rev-vdW-DF2": -1.53, "RPBE": -1.98}, {"member": "Si₀.₅Ge₀.₅(100)-(2×1), with one H on each dimer atom; site 3; (*Si)GeH₃; bond to *Si (a back bond)", "note": "Its own record lists a doubt. Earlier steps left its group in a pit, and the value includes the relief of any strain there.", "r²SCAN+rVV10": -1.21, "HSE06-D3(BJ)": -0.98, "rev-vdW-DF2": -1.31}, {"member": "Si₀.₅Ge₀.₅(100)-(2×1), with one H on each dimer atom; site 4; (*Ge)SiH₃; bond to *Ge (a back bond)", "note": "Its own record lists a doubt. Earlier steps left its group in a pit, and the value includes the relief of any strain there.", "r²SCAN+rVV10": -1.55, "HSE06-D3(BJ)": -1.31, "RPBE": -2.14}, {"member": "diamond(100)-(2×1), with one H on each dimer atom; site 1; (*C)CH₃; bond to *C (a back bond)", "note": "Its own record lists a doubt. Earlier steps left its group in a pit, and the value includes the relief of any strain there.", "r²SCAN+rVV10": -4.0, "HSE06-D3(BJ)": -3.74, "rev-vdW-DF2": -3.92, "RPBE": -4.64, "ωB97M-V": -3.65}]}]}